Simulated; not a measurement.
{"material": "amorphous SiO₂/largely crystalline HfO₂ with an oxide layer of 75% Lu and 25% La", "family": "dipole layers between amorphous silica and largely crystalline hafnia", "design": {"dopant": "La", "codopant": "Lu", "share": 75}, "added_cations_1e14_per_cm2": {"La": 1.81, "Lu": 5.44}, "method": "Learned potentials made this structure. NEP89 quenched the two films, and PET-MAD relaxed them, and then, with every mass set to 25 u, melted the middle of the stack at 5000 K, held it at 3200 K for 4.5 ps, cooled it to 1400 K in 9 ps and then to 100 K, and relaxed it. r²SCAN at 500 eV (PAW, Γ point, dipole correction) then relaxed it for up to 12 steps, towards 0.12 eV/Å. Atoms tagged 0 stayed where the potentials put them, and those tagged 2 moved as one body. The undoped stacks' and crystalline oxides' values were calculated beforehand in the DFT code, with the same PAW files. A threshold shift is the vacuum step of a blank, which is the same stack with a layer of HfO₂, less this stack's.", "check_against_measurements": "This method missed its check: for six elements, differences between mean shifts were 0.32 V off, where 0.25 was allowed and predicting no change gives 0.44. That supports a large change's direction, and not its size. The other quantities are unchecked. No measured shift was compared for Lu.", "limits": "There is no silicon channel, gate metal or fixed charge, and the layer was put at the interface by hand. The potentials have no explicit long-range electrostatics. PET-MAD's energies favour large dipoles more than r²SCAN's do, so it probably exaggerates differences between layers. The slab's free faces can set its gap. The melt's height is fixed by an assumed volume for each oxide, which the added thickness mostly repeats.", "note": "This is one small glass. Its step scatters from glass to glass by 0.6 to 1.2 V, depending on the layer, so only the mean of many is a prediction. A state's shares are as the DFT code divides it among the atoms, and another division would give other shares.", "zero_of_the_shifts": "The blank only adds HfO₂ to HfO₂, which should shift nothing, yet its vacuum step lies 0.26 ± 0.05 V from that of the stack with no layer, for an unknown cause. So the zero of these shifts is unsure by about that much, and those from the blank were mostly more negative than the measured ones.", "threshold_shift_of_all_cells_V": {"mean": -0.294, "standard_error": 0.073, "cells": 128, "mean_from_the_stack_with_no_layer": -0.029}, "r2SCAN": {"vacuum_step_hafnia_less_silica_eV": -1.699, "slab_gap_eV": 4.338, "highest_filled_state_shares": {"O": 0.88, "Si": 0.01, "Hf": 0.01, "Lu": 0.09, "La": 0.01}, "lowest_empty_state_shares": {"O": 0.4, "Si": 0.0, "Hf": 0.6, "Lu": 0.0, "La": 0.0}, "threshold_shift_V": 0.106, "largest_force_left_eV_per_angstrom": 0.509, "dopants": {"La": {"effective_coordination_number": 5.9, "oxygen_bond_angstrom": 2.48, "share_of_its_oxygens_on_Si": 0.17, "share_of_its_oxygens_on_Hf": 0.75}, "Lu": {"effective_coordination_number": 4.53, "oxygen_bond_angstrom": 2.161, "share_of_its_oxygens_on_Si": 0.52, "share_of_its_oxygens_on_Hf": 0.43}}, "Si_O_Si_bridges": 43, "oxygens_on_one_Si": 10, "O_O_bonds": 0}, "structure_from_the_learned_potentials": {"cell_angstrom": [10.5, 10.5, 29.0], "elements": "O O O Si O O Si O O Si Si Si O O Si Si O Si O Si O Si Si Si O O Si O Si O O O Si Si O O Si O O Si O O Si O O O O O O O O O O Si O Si Si O O Si O O O O O O O O Si O O O O O O O Hf Hf Hf Hf Hf Hf O Hf O Hf O O O O Hf O Hf O O O Hf O O Hf O O O O O O Hf Hf O O O O Hf Hf O O O O O O O O O O Hf O O O O O Hf Hf Hf Hf O Hf O Hf O O O O O Hf O O O Lu La O Lu O O Lu O O Lu O La Lu O Lu O O", "tags": "10010000100000111011110111110010001010000100001011110011000110000111010121122221211111121222112222112211111121212121211121222121221122221212122111111111111111111111", "positions_angstrom": [[9.323, 9.146, 13.782], [1.394, 6.51, 7.469], [8.62, 4.161, 5.212], [1.898, 3.61, 12.092], [8.257, 10.079, 8.752], [5.277, 7.773, 5.684], [3.845, 8.242, 6.252], [9.301, 0.424, 6.65], [5.058, 8.531, 10.049], [4.896, 7.31, 8.962], [1.675, 0.043, 8.837], [8.517, 4.153, 8.34], [9.757, 8.275, 7.383], [2.667, 0.768, 7.8], [8.414, 9.461, 10.284], [7.023, 1.59, 11.03], [5.353, 2.821, 14.595], [6.628, 7.547, 6.538], [4.443, 5.983, 9.754], [3.293, 1.051, 11.085], [4.078, 1.921, 9.967], [9.164, 6.477, 10.416], [4.367, 3.67, 6.254], [4.506, 8.621, 11.582], [9.773, 9.692, 11.187], [0.431, 3.133, 11.511], [9.686, 2.441, 12.31], [9.508, 6.124, 11.944], [2.022, 5.938, 6.087], [6.277, 7.185, 8.104], [8.158, 7.849, 10.352], [3.202, 4.806, 6.12], [3.911, 0.792, 6.79], [8.727, 9.536, 7.301], [6.514, 2.325, 9.665], [3.847, 7.892, 7.856], [10.337, 9.933, 12.749], [3.892, 2.138, 5.832], [4.679, 3.568, 7.844], [0.535, 7.675, 8.19], [0.061, 2.708, 6.381], [8.452, 2.251, 11.294], [7.195, 4.681, 5.882], [7.486, 8.92, 6.47], [1.434, 8.998, 8.434], [0.747, 5.16, 5.37], [1.334, 9.608, 13.173], [3.81, 9.864, 6.009], [10.468, 7.0, 9.557], [7.282, 10.422, 11.079], [5.616, 8.367, 12.7], [2.774, 2.158, 12.195], [7.202, 4.192, 7.42], [10.064, 4.243, 6.031], [9.21, 3.383, 13.537], [3.777, 5.839, 11.265], [5.148, 2.332, 8.772], [7.341, 6.294, 5.821], [0.371, 0.977, 8.636], [5.931, 1.496, 13.849], [2.08, 0.269, 10.361], [2.702, 7.331, 5.497], [9.688, 4.899, 7.483], [8.979, 2.593, 8.456], [5.714, 4.137, 5.404], [2.585, 4.716, 11.097], [4.769, 5.317, 12.396], [8.467, 5.145, 9.661], [9.943, 1.676, 7.505], [3.367, 7.416, 11.648], [5.21, 1.019, 7.786], [3.946, 10.214, 11.865], [9.995, 0.922, 23.788], [8.176, 4.494, 17.989], [8.358, 1.805, 18.16], [1.245, 3.315, 21.772], [2.998, 4.732, 22.254], [1.245, 2.069, 23.36], [8.251, 7.314, 23.363], [6.549, 5.838, 17.713], [6.497, 4.733, 22.253], [4.444, 2.67, 16.568], [5.133, 0.135, 14.284], [8.268, 8.236, 19.554], [9.675, 4.765, 15.774], [1.216, 8.4, 19.698], [6.499, 7.195, 19.577], [8.257, 8.563, 21.781], [5.919, 1.796, 12.221], [1.247, 5.842, 21.973], [9.998, 9.978, 22.266], [1.249, 8.564, 21.78], [8.265, 3.292, 19.664], [3.373, 8.441, 15.439], [10.001, 8.61, 23.743], [2.997, 8.612, 23.736], [8.246, 2.067, 23.358], [2.995, 3.365, 23.728], [7.233, 8.821, 15.452], [10.079, 0.627, 18.519], [9.996, 3.363, 23.734], [4.746, 0.594, 21.969], [6.539, 4.559, 20.156], [8.277, 9.736, 18.17], [5.192, 4.219, 17.878], [1.181, 9.65, 18.089], [4.883, 3.425, 19.715], [1.096, 3.513, 19.602], [4.748, 5.846, 21.965], [6.143, 1.578, 16.776], [6.494, 3.363, 23.724], [0.282, 7.236, 16.438], [2.995, 9.98, 22.262], [4.796, 8.336, 19.519], [3.002, 6.169, 23.782], [6.472, 9.705, 20.09], [8.249, 0.59, 21.974], [9.998, 2.13, 19.912], [10.115, 7.26, 19.352], [7.468, 1.112, 14.159], [2.996, 0.924, 23.784], [9.922, 4.587, 20.136], [1.244, 0.592, 21.975], [4.744, 3.32, 21.77], [6.496, 9.981, 22.262], [6.473, 2.041, 19.844], [6.498, 6.17, 23.781], [10.009, 9.761, 20.128], [8.252, 3.315, 21.772], [8.249, 5.843, 21.97], [6.66, 0.618, 18.497], [2.854, 0.373, 18.178], [4.745, 2.07, 23.354], [4.75, 7.316, 23.36], [9.997, 6.168, 23.786], [9.998, 4.73, 22.258], [3.001, 4.213, 20.106], [1.248, 7.315, 23.364], [1.417, 1.766, 18.464], [6.499, 8.612, 23.734], [3.032, 9.85, 20.05], [4.748, 8.568, 21.778], [6.494, 0.923, 23.782], [9.849, 5.782, 17.495], [1.098, 4.85, 18.046], [4.863, 9.855, 18.05], [2.894, 7.385, 19.186], [7.208, 9.479, 13.489], [2.697, 6.399, 16.921], [3.609, 4.443, 15.827], [9.263, 8.905, 16.116], [4.965, 7.27, 17.57], [1.605, 4.353, 13.486], [10.21, 5.205, 13.733], [9.847, 0.52, 16.44], [6.406, 5.675, 15.767], [5.063, 4.924, 14.376], [8.221, 7.15, 17.63], [8.604, 2.48, 15.805], [5.275, 8.881, 16.163], [3.2, 0.982, 16.203], [2.958, 10.15, 14.329], [10.137, 1.046, 12.978], [4.069, 1.974, 18.535]]}, "structure_after_r2SCAN": {"cell_angstrom": [10.5, 10.5, 29.0], "elements": "O O O Si O O Si O O Si Si Si O O Si Si O Si O Si O Si Si Si O O Si O Si O O O Si Si O O Si O O Si O O Si O O O O O O O O O O Si O Si Si O O Si O O O O O O O O Si O O O O O O O Hf Hf Hf Hf Hf Hf O Hf O Hf O O O O Hf O Hf O O O Hf O O Hf O O O O O O Hf Hf O O O O Hf Hf O O O O O O O O O O Hf O O O O O Hf Hf Hf Hf O Hf O Hf O O O O O Hf O O O Lu La O Lu O O Lu O O Lu O La Lu O Lu O O", "tags": "10010000100000111011110111110010001010000100001011110011000110000111010121122221211111121222112222112211111121212121211121222121221122221212122111111111111111111111", "positions_angstrom": [[9.308, 9.271, 13.637], [1.394, 6.51, 7.469], [8.62, 4.161, 5.212], [1.95, 3.563, 12.03], [8.257, 10.079, 8.752], [5.277, 7.773, 5.684], [3.845, 8.242, 6.252], [9.301, 0.424, 6.65], [5.101, 8.46, 10.117], [4.896, 7.31, 8.962], [1.675, 0.043, 8.837], [8.517, 4.153, 8.34], [9.757, 8.275, 7.383], [2.667, 0.768, 7.8], [8.427, 9.484, 10.264], [7.098, 1.659, 10.902], [5.613, 3.18, 14.384], [6.628, 7.547, 6.538], [4.388, 5.959, 9.647], [3.314, 1.026, 11.059], [4.102, 1.907, 9.963], [9.124, 6.506, 10.371], [4.367, 3.67, 6.254], [4.487, 8.562, 11.623], [9.819, 9.73, 11.085], [0.535, 3.122, 11.329], [9.771, 2.491, 12.146], [9.478, 6.188, 11.892], [2.022, 5.938, 6.087], [6.277, 7.185, 8.104], [8.132, 7.884, 10.344], [3.202, 4.806, 6.12], [3.911, 0.792, 6.79], [8.727, 9.536, 7.301], [6.569, 2.353, 9.539], [3.847, 7.892, 7.856], [10.388, 10.003, 12.634], [3.892, 2.138, 5.832], [4.679, 3.568, 7.844], [0.535, 7.675, 8.19], [0.061, 2.708, 6.381], [8.546, 2.271, 11.13], [7.195, 4.681, 5.882], [7.486, 8.92, 6.47], [1.434, 8.998, 8.434], [0.747, 5.16, 5.37], [1.371, 9.624, 13.066], [3.81, 9.864, 6.009], [10.45, 7.004, 9.544], [7.298, 10.475, 11.048], [5.521, 8.397, 12.852], [2.82, 2.112, 12.196], [7.202, 4.192, 7.42], [10.064, 4.243, 6.031], [9.303, 3.484, 13.328], [3.819, 5.79, 11.171], [5.148, 2.332, 8.772], [7.341, 6.294, 5.821], [0.371, 0.977, 8.636], [6.013, 1.783, 13.625], [2.082, 0.272, 10.356], [2.702, 7.331, 5.497], [9.688, 4.899, 7.483], [8.979, 2.593, 8.456], [5.714, 4.137, 5.404], [2.664, 4.651, 11.049], [4.947, 5.316, 12.183], [8.436, 5.165, 9.644], [9.943, 1.676, 7.505], [3.37, 7.337, 11.647], [5.21, 1.019, 7.786], [3.955, 10.167, 11.806], [9.959, 1.209, 23.445], [8.087, 4.647, 17.675], [8.358, 1.964, 17.885], [1.21, 3.602, 21.429], [2.962, 5.019, 21.911], [1.21, 2.356, 23.017], [8.215, 7.601, 23.02], [6.486, 6.039, 17.766], [6.462, 5.02, 21.91], [4.447, 2.863, 16.218], [5.14, 0.486, 14.013], [8.248, 8.493, 19.278], [9.561, 4.931, 15.568], [1.173, 8.638, 19.38], [6.484, 7.451, 19.397], [8.221, 8.85, 21.438], [5.963, 2.018, 12.006], [1.211, 6.13, 21.63], [9.962, 10.265, 21.923], [1.213, 8.851, 21.437], [8.233, 3.462, 19.332], [3.402, 8.538, 15.272], [9.966, 8.897, 23.4], [2.961, 8.899, 23.393], [8.211, 2.354, 23.015], [2.959, 3.652, 23.386], [7.276, 9.229, 15.365], [10.103, 0.855, 18.219], [9.96, 3.65, 23.391], [4.71, 0.881, 21.627], [6.47, 4.832, 19.762], [8.285, 9.936, 17.869], [5.179, 4.376, 17.542], [1.165, 9.848, 17.74], [4.838, 3.582, 19.362], [1.08, 3.709, 19.278], [4.713, 6.134, 21.622], [6.165, 1.826, 16.474], [6.459, 3.65, 23.381], [0.254, 7.349, 16.225], [2.959, 10.267, 21.92], [4.705, 8.589, 19.261], [2.966, 6.456, 23.439], [6.433, 9.968, 19.775], [8.213, 0.877, 21.631], [9.986, 2.368, 19.611], [10.078, 7.503, 19.078], [7.538, 1.321, 13.887], [2.961, 1.211, 23.442], [9.877, 4.835, 19.747], [1.209, 0.879, 21.632], [4.708, 3.607, 21.427], [6.46, 10.268, 21.919], [6.453, 2.258, 19.489], [6.463, 6.457, 23.438], [9.984, 10.023, 19.818], [8.217, 3.602, 21.429], [8.214, 6.13, 21.627], [6.629, 0.788, 18.129], [2.868, 0.544, 17.799], [4.709, 2.357, 23.011], [4.714, 7.603, 23.017], [9.962, 6.455, 23.443], [9.962, 5.017, 21.915], [2.978, 4.421, 19.755], [1.213, 7.602, 23.022], [1.448, 1.947, 18.201], [6.464, 8.899, 23.391], [3.027, 10.087, 19.713], [4.712, 8.856, 21.435], [6.458, 1.21, 23.44], [9.776, 5.952, 17.302], [1.058, 4.99, 17.705], [4.866, 9.953, 17.67], [2.789, 7.576, 19.018], [7.168, 9.698, 13.369], [2.63, 6.509, 16.705], [3.632, 4.638, 15.506], [9.34, 9.131, 15.885], [4.812, 7.318, 17.607], [1.614, 4.307, 13.405], [10.281, 5.31, 13.613], [9.896, 0.736, 16.161], [6.147, 6.412, 15.697], [5.162, 5.272, 14.23], [8.142, 7.298, 17.456], [8.612, 2.646, 15.557], [5.395, 8.514, 15.914], [3.16, 1.222, 15.874], [3.051, 10.282, 14.152], [10.233, 1.116, 12.838], [4.085, 2.117, 18.194]]}, "run_times": ["melt and quench of 2 cells with the learned potential PET-MAD, 64 runs (164 atoms): 2,063 to 4,478 s each on 4 vCPUs (AMD EPYC, Intel Xeon).", "r²SCAN relaxation, 128 runs (164 atoms): 134 to 1,118 s each on 16 vCPUs (AMD EPYC, Intel Xeon).", "HSE06 single point, 4 runs (164 atoms): 460 to 933 s each on 16 vCPUs (AMD EPYC, Intel Xeon)."]}